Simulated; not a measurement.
{"formula": "Ti2MoRu", "space_group": "P4/mmm", "property": "orbital make-up of the electronic states", "method": {"name": "r²SCAN, with Löwdin's projections of the states", "program": "our DFT code", "known_error": "In our tests on 61 crystals, our DFT code and VASP agreed within 0.05 eV on a centre and 1 point on a share nine times in ten, but another choice of orbitals often changes a share by 10 to 60% of itself, and typically moves a centre by 0.1 eV, or by 0.3 for an early metal's d and 0.7 for a metal's p."}, "notes": ["Our DFT code projects the states on free atoms' orbitals, made orthogonal by Löwdin's method, and our own script averages over energy, so counts and shares are approximate.", "A shell's centre is the mean energy of the middle 80% of its filled states, over all its element's atoms, and its marks are the means around their 10% and 90% points. Its count includes its share of the bonds, so a formally empty shell has one too.", "Energies are from the Fermi level, and states are counted down to −12 eV, or −17 for Ti 3d and Mo 4d. A shell may have gaps between its marks, so its centre is a mean and needn't be a level. Weight in a distant band can pull a mark far out, and the centre too.", "Densities of states are of both spins, and are converged to about 5%, except beside narrow peaks and in dips. Those at the Fermi level are averaged over about 0.1 eV, so beside a steep edge they take in its tail.", "The rest of the states lies in shells that aren't named, such as most elements' outer s, or in no orbital, as between the atoms. Most metals' empty p shells aren't projected on, so their neighbours' counts and shares take in part of that weight."], "values": {"filled_shells": {"Ti 3d": {"electrons_per_atom": 2.8, "centre_eV": -1.85, "lower_mark_eV": -3.7, "upper_mark_eV": -0.4}, "Mo 4d": {"electrons_per_atom": 5.5, "centre_eV": -1.8, "lower_mark_eV": -3.5, "upper_mark_eV": -0.4}, "Ru 4d": {"electrons_per_atom": 7.4, "centre_eV": -2.59, "lower_mark_eV": -4.0, "upper_mark_eV": -1.1}}, "states_at_the_fermi_level_per_eV_per_atom": 0.73, "mean_states_per_eV_per_atom_in_ranges_from_the_fermi_level": {"−1.5 to 0 eV": 1.17, "−0.3 to 0 eV": 0.83, "0 to 0.3 eV": 0.77, "0 to 1.5 eV": 0.54}, "shares_at_the_fermi_level_percent": {"Ti 3d": 41, "Mo 4d": 30, "Ru 4d": 10, "the rest": 19}, "states_at_the_fermi_level_per_eV_per_atom_of_its_element": {"Ti 3d": 0.59, "Mo 4d": 0.87, "Ru 4d": 0.3}}, "structure": {"cell": {"a": 3.09, "c": 6.301}, "sites": [["Ti", "2g", 0, 0, 0.2569], ["Mo", "1c", 0.5, 0.5, 0], ["Ru", "1d", 0.5, 0.5, 0.5]], "relaxed_in": "r²SCAN", "starting_structure": "a calculated one from the Alexandria database"}, "ground_state": {"method": "r²SCAN", "program": "our DFT code", "energy_above_hull_meV_per_atom": 61, "magnetic_order": "none"}, "notes_on_the_results": {"notes": ["Within 1.5 eV of the Fermi level the density of states, per eV and atom and averaged over about 0.1 eV, is highest (1.38) at −0.50 eV. Within 1.5 eV of the Fermi level it is lowest (0.24) at +0.80 eV."]}, "run_times": {"this_property": ["Our DFT code, r²SCAN single point with density of states (4 atoms, 864 k-points, 4,851-point k-mesh for the density of states): 21 s on 4 vCPUs (AMD EPYC)."]}}